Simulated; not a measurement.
{"formula": "C6H12CuN2O8", "space_group": "Fdd2", "property": "band gap and magnetic moments under pressure", "method": {"name": "r²SCAN+rVV10, from cells of slightly less and more volume with the shape and atoms relaxed, at 0 K", "program": "dft", "known_error": "In our tests of r²SCAN on nine mostly stiff crystals without moments, the gap's dE/d ln V was on average 1.0 eV from the measured one and its dE/dP 7 meV per GPa, though a soft crystal's error per GPa can be many times that, and those tests say nothing of a magnet's slopes."}, "notes": ["The remaining notes are on the crystal's structure and ground state.", "r²SCAN binds monovalent Cu in oxides too weakly against divalent Cu and the metal, by about 0.1 eV for each Cu atom in our test against measurement. So it makes Cu₂O unstable against CuO and Cu, though the real one is stable.", "Without a U, the gap in r²SCAN+rVV10 of a compound with moments on an open d shell can be several times too narrow.", "r²SCAN+rVV10 can choose the wrong magnetic order, or give one to a crystal that really has none."], "caution": "The crystal's structure or ground state is in some doubt; see the notes after the results.", "structure": {"cell": {"a": 13.39, "b": 16.293, "c": 9.045}, "sites": [["N", "16b", 0.0702, 0.1015, 0], ["H", "16b", -0.005, 0.0889, 0.0068], ["H", "16b", 0.0495, 0.2946, 0.9872], ["H", "16b", 0.0677, 0.2566, 0.4984], ["H", "16b", 0.0831, 0.1343, 0.9025], ["H", "16b", 0.0905, 0.1355, 0.0921], ["H", "16b", 0.1072, 0.0457, 1.0018], ["Cu", "8a", 0, 0, 0.4944], ["C", "16b", 0.0318, 0.1968, 0.4949], ["C", "16b", 0.0526, 0.1525, 0.6392], ["C", "16b", 0.0619, 0.1513, 0.3567], ["O", "16b", 0.037, 0.0758, 0.6506], ["O", "16b", 0.0365, 0.0773, 0.3383], ["O", "16b", 0.0826, 0.1946, 0.7462], ["O", "16b", 0.1112, 0.1894, 0.2592]], "relaxed_in": "r²SCAN+rVV10", "starting_structure": "a measured one from the Crystallography Open Database"}, "values": {"gap_slope_with_pressure_meV_per_GPa": -75.9, "gap_slope_with_log_volume_eV": 2.01, "least_direct_gap_slope_with_log_volume_eV": 2.01, "log_moment_slope_with_log_volume": null, "hydrostatic_bulk_modulus_GPa": 26.5}, "ground_state": {"method": "r²SCAN+rVV10", "program": "dft", "energy_above_hull_meV_per_atom": 82, "band_gap_eV": 1.76, "magnetic_order": "ferromagnetic", "kind_of_order_is_decided_in_this_method": false}, "notes_on_the_results": {"notes": ["With 2% less and more volume (steps of 0.02 in ln V), and the shape and atoms relaxed, in the same magnetic order, the pressure changes by +0.58 and −0.48 GPa, which is a bulk modulus of 26.5 GPa. Each 1% of volume changes a by 0.59%, b by 0.27% and c by 0.14%.", "The r²SCAN+rVV10 gap changes by −42 meV when squeezed and by +39 meV when stretched, so dE/d ln V is 2.01 eV and dE/dP is −75.9 meV per GPa.", "The gap stays direct, so the least direct gap has nearly the same slope.", "The moments are too weak for a slope, at 0.039 μB per atom. From the squeezed cell to the stretched one, the integral of the spin density's size is 0.039, 0.039 and 0.039 μB per atom.", "The remaining notes are on the crystal's structure and ground state.", "The magnetic order is undecided, since the lowest states are too close to rank with confidence."]}, "run_times": {"this_property": ["r²SCAN+rVV10 relaxation in a fixed cell, 6 runs (58 atoms, 72 k-points, spin-polarised): from 41 s (2 steps) to 4.4 min (7 steps) on 16 vCPUs, summing to 12 min.", "r²SCAN+rVV10 single point with band energies, 3 runs (58 atoms, 72 k-points, spin-polarised): from 30 s to 52 s (both of those: bands at 36 k-points) on 16 vCPUs (AMD EPYC), summing to 2.1 min.", "Together these used 3.7 vCPU-hours."]}}